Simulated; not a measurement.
{"step": "CH3CH2OH* → CH2CH2OH* + H*", "covered_by": "N(CH3)2*, 5 in the cell, or 4.5 a nm²", "face": "Mo(110)", "about": "Part of a network of reactions for the thermal atomic layer deposition of Mo on itself. The slab was cut from the crystal at rev-vdW-DF2's lattice (a = 3.149 Å), and is 6.7 Å thick, with its lowest 50% of atoms held. In rev-vdW-DF2's tests of this slab with Cl, CO and an adatom, a finer k-mesh than the energies' moved an energy of adsorption by up to 0.03 eV (1.5%), a wider cell (where the site was the same) by 0.02 eV (0.8%), and more held layers by 0.02 eV (0.9%), where the percentages are of those energies' mean size. ", "method": "Plane-wave PAW DFT in our DFT code. rev-vdW-DF2 made the structures and vibrations, from starts that learned potentials proposed, and r²SCAN+rVV10, optB88-vdW and RPBE are single points on those structures. optB88-vdW is close kin to rev-vdW-DF2, so their agreement shows little. RPBE has no dispersion, so it binds large fragments too weakly, to the slab and to each other. A star marks what is adsorbed. Energies are electronic, with no zero-point energy unless they say so. PET-MAD ran with D3 dispersion. The slab is Mo64, with its lowest 32 atoms held, in a cell of 1.12 nm² by 25 Å, with a dipole correction. Its k-mesh is 2×2 shifted for structures and 3×3 for energies, which are extrapolated from a Gaussian smearing of 0.2 eV. Each energy had a search for lower electronic states. rev-vdW-DF2's also tested for a magnet, and the other methods have spin only where it found one. In a bond or a structure the slab's atoms are marked (s) and the layer's (l), and z is from the slab's highest atom under the layer alone. Atoms count as bonded within 1.22 times the sum of their covalent radii plus 0.1 Å, and hollows of different stacking aren't told apart. Wavenumbers are with the slab held still, so by the reduced mass the stretch of a bond to one of its atoms is too low, by up to about half where that atom is much the lighter. The layer is held still too, so the stretch of a heavy atom's bond to one of its light atoms can be several times too low. The layer's copies are spectators, and whatever the equation names is added to them. Every structure has that same count, which stay whole on the slab but are arranged anew, and its energy is taken against the layer alone, as its own search arranged it, which needn't be the lowest way. What is added can squeeze the spectators into the rest of a small cell, which can cost more than on a wide face at this coverage. Only a metal atom that is added, bare or in a complex, may bond to spectators, and not if one of its ligands is their like. Any other bond to one counts as another species, and so as another step. Whether such a layer would form, or last at a process's temperature, isn't tested here. Each reactant and product is at its lowest found, in a cell of its own with the whole layer.", "the_layer_alone_in_rev-vdW-DF2": {"copies_by_their_bonds": {"N to 2 Mo": 3, "H to 1 Mo; N to 2 Mo": 2}}, "search": "The learned potential PET-MAD began 18 scans and 40 guesses with the bonds half made, tried tops in 112 further arrangements of the spectators, and refined the lowest. DFT tried 2 of its lowest paths, and a lower one may exist. Moves between sites, of the spectators too, are taken to be faster than the step.", "known_errors": ["Against 15 barriers of small molecules on Ru, Rh, Ir and NiAl, derived from measurements (three are those of functionals that match molecular beams, one of them RPBE), the mean absolute error was 0.41 eV (46% of the mean size) in rev-vdW-DF2, 0.50 (55%) in r²SCAN+rVV10, 0.35 (39%) in optB88-vdW and 0.16 (18%) in RPBE. On average rev-vdW-DF2 put the 7 from the gas 0.56 eV (77%) too low, the 5 splittings on the surface 0.29 eV (31%) too low and the 3 recombinations 0.28 eV (22%) too high. In rev-vdW-DF2, 29 differences between them of over 0.2 eV (0.87 on average) were 58% off, and 86% had the right sign. So rev-vdW-DF2 missed our pass mark (0.2 eV and 25%, with differences under 50% off and 85% right in sign). RPBE met it. Trends between faces are barely tested. No measured case had a halogen, a precursor or a large ligand, or was on Mo or a silicide.", "That check is of clean faces. Among spectators only two values were checked, water's binding among O on Ru and CO's barrier to burning among O on Rh (with 0.44 of a layer, against the measured 0.5), and the mean absolute error was 0.18 eV (20% of the mean size) in rev-vdW-DF2, 0.33 (37%) in r²SCAN+rVV10, 0.18 (21%) in optB88-vdW and 0.27 (30%) in RPBE. These are too few for a pass.", "A lower arrangement may exist. A fragment that is no step's reactant has seldom had such a start.", "Of 161 random states and tops on covered faces, a search twice as long from another seed found one lower by over 0.1 eV for 29 (18%), by 1.12 eV at most, and only a higher one for 25. It found one for 1 of the 2 that had none.", "In 14 random cases with no spin in the narrower cells, VASP's r²SCAN+rVV10 gave the saddles' heights over their two ends within 0.008 eV of this program's on average (1.0% of their mean size), and 0.04 eV at worst."], "outcome": "The top is a saddle that was converged on DFT's forces, with a negative curvature along its mode. DFT relaxations from its two sides gave the structures before and after it. Those could stop at 0.05 eV/Å, so either may be a shelf and no true minimum.", "top_above_the_reactants_eV": {"covered": {"rev-vdW-DF2": 0.98, "r²SCAN+rVV10": 0.99, "optB88-vdW": 1.03, "RPBE": 1.21, "range": "0.23 eV, 22% of their mean size (0.05 eV without RPBE)"}, "clean": {"rev-vdW-DF2": 0.63, "r²SCAN+rVV10": 0.64, "optB88-vdW": 0.71, "RPBE": 0.92}}, "top_above_the_free_molecule_eV": {"covered": {"rev-vdW-DF2": 0.66, "r²SCAN+rVV10": 0.63, "optB88-vdW": 0.56, "RPBE": 1.73, "range": "1.17 eV, 131% of their mean size (0.10 eV without RPBE)", "signs": "agree"}, "clean": {"rev-vdW-DF2": -0.29, "r²SCAN+rVV10": -0.44, "optB88-vdW": -0.25, "RPBE": 0.78}}, "top_above_the_products_eV": {"covered": {"rev-vdW-DF2": 1.13, "r²SCAN+rVV10": 1.32, "optB88-vdW": 1.04, "RPBE": 0.73, "range": "0.59 eV, 56% of their mean size (0.28 eV without RPBE)"}, "clean": {"rev-vdW-DF2": 1.19, "r²SCAN+rVV10": 1.3, "optB88-vdW": 1.19, "RPBE": 1.1}}, "reaction_energy_eV": {"covered": {"rev-vdW-DF2": -0.15, "r²SCAN+rVV10": -0.33, "optB88-vdW": -0.01, "RPBE": 0.47, "range": "0.80 eV, 333% of their mean size (0.32 eV without RPBE)", "signs": "differ, but only by RPBE's"}, "clean": {"rev-vdW-DF2": -0.55, "r²SCAN+rVV10": -0.67, "optB88-vdW": -0.47, "RPBE": -0.18}}, "rise_of_the_top_from_the_clean_face_eV": {"rev-vdW-DF2": 0.95, "r²SCAN+rVV10": 1.07, "optB88-vdW": 0.81, "RPBE": 0.95, "range": "0.26 eV, 28% of their mean size (0.26 eV without RPBE)", "signs": "agree"}, "rates": {"about": "By transition-state theory, at kT/h over the highest in free energy of the top and the two sides, with no tunnelling, diffusion or count of equivalent paths. Where two fragments meet, a constant is per site, and is to be multiplied by both coverages. The adsorbate's atoms vibrate harmonically on a rigid slab, with imaginary modes and those under 50 cm⁻¹ raised to that, which understates the entropy of what is loosely bound. They leave out the layer's own vibrations and the entropy of its arrangements.", "°C": [200, 300, 400], "forward": {"rev-vdW-DF2_zero_point_change_to_the_top_eV": -0.17, "rev-vdW-DF2_prefactor_over_the_top_at_300_°C_per_s": "1.2e+12", "log10_rate_constant_per_s": {"rev-vdW-DF2": [3.4, 5.0, 6.1], "r²SCAN+rVV10": [3.3, 4.9, 6.0], "optB88-vdW": [2.9, 4.6, 5.8], "RPBE": [1.0, 3.0, 4.4], "range": [2.4, 2.0, 1.7], "range_without_RPBE": [0.5, 0.4, 0.3]}}, "backward": {"rev-vdW-DF2_zero_point_change_to_the_top_eV": -0.04, "rev-vdW-DF2_prefactor_over_the_top_at_300_°C_per_s": "3.1e+13", "log10_rate_constant_per_s": {"rev-vdW-DF2": [1.8, 3.9, 5.4], "r²SCAN+rVV10": [-0.3, 2.2, 3.9], "optB88-vdW": [2.7, 4.7, 6.1], "RPBE": [6.0, 7.4, 8.4], "range": [6.3, 5.2, 4.5], "range_without_RPBE": [3.0, 2.5, 2.2]}}, "from_the_gas": {"about": "Of an ideal gas that is trapped at every collision, and then either leaves or takes this step, on 15 sites a nm². It assumes a free way to where the path begins, which may be a ready hole in the layer, so the real chance may be orders of magnitude lower.", "collisions_per_site_and_s_at_10_Pa": [12000.0, 11000.0, 10000.0], "log10_chance_per_collision_if_the_way_in_is_free": {"rev-vdW-DF2": [-9.5, -8.3, -7.5], "r²SCAN+rVV10": [-9.1, -8.0, -7.2], "optB88-vdW": [-8.4, -7.5, -6.8], "RPBE": [-20.8, -17.7, -15.5], "range": [12.4, 10.2, 8.7], "range_without_RPBE": [1.1, 0.8, 0.7]}}}, "in_rev-vdW-DF2": {"apart": {"CH3CH2OH*": "no bond to the slab", "CH2CH2OH*": "C to 3 Mo; H to 1 Mo (×2)", "H*": "H to 3 Mo"}, "along_the_path": {"before": {"eV_against_the_top_on_the_structures_mesh": -0.73, "parting_C1–H4_Å": 1.1, "bonded": "it lies clear of the slab"}, "top": {"eV_against_the_top_on_the_structures_mesh": 0.0, "parting_C1–H4_Å": 1.53, "bonded": "C to 1 Mo; H to 1 Mo"}, "after": {"eV_against_the_top_on_the_structures_mesh": -0.85, "parting_C1–H4_Å": 2.73, "bonded": "C to 1 Mo; H to 3 Mo"}}, "at_the_top": {"bonds_to_the_slab_Å": {"C1–Mo(s)": [2.38], "H4–Mo(s)": [1.84]}, "own_bonds_Å": {"C1–H2": 1.1, "C1–H3": 1.11, "C1–C5": 1.51, "C5–H6": 1.1, "C5–H7": 1.1, "C5–O8": 1.44, "O8–H9": 0.97}, "bader_charge_e": -0.41, "bader_charges_e": {"C1": -0.23, "H2": -0.02, "H3": 0.01, "H4": -0.14, "C5": 0.49, "H6": 0.01, "H7": -0.02, "O8": -1.04, "H9": 0.52}, "work_function_eV": {"the_layer_alone": 3.07, "with_it": 3.24}, "wavenumbers_cm-1": "1085i 50 89 104 133 193 207 292 447 525 641 838 946 1000 1026 1096 1220 1296 1340 1346 1447 1613 2807 2907 2977 3020 3653", "to_the_nearest_spectators_Å": ["H7–H(l) 1.90", "H6–H(l) 2.15", "H3–H(l) 2.16"], "structure_Å": "C1 0.00 0.00 2.19; H2 -0.21 1.04 2.48; H3 1.08 -0.06 1.93; H4 -1.20 -0.34 1.29; C5 -0.28 -0.97 3.31; H6 -0.20 -2.01 2.95; H7 -1.31 -0.84 3.70; O8 0.67 -0.87 4.39; H9 0.69 0.06 4.67; Mo(s) -0.08 -0.33 -0.17; H(l) -3.01 -1.39 3.06; H(l) -1.11 -3.95 2.87; H(l) 2.78 0.60 3.10"}}, "notes": ["CH3CH2OH* is bound differently on the clean face (O to 2 Mo), so the two faces' values are of unlike states.", "In RPBE the reactant lies above the free molecule at this structure, so barriers and rates from that state mean little there."], "run_times": ["a search for a fragment's layers with the learned potential PET-MAD (136 atoms): 2,316 s on 16 vCPUs (AMD EPYC).", "anneals by molecular dynamics, and relaxations with a learned potential, and not DFT (109 atoms): 113 s on one shared H100.", "relaxations with a learned potential, and not DFT (109 atoms): 2 s on one shared H100.", "rev-vdW-DF2 relaxation of a slab in our DFT code, 5 runs (109 atoms): 74 to 241 s each on 16 vCPUs (AMD EPYC).", "rev-vdW-DF2 single point on a slab in our DFT code, with a search for lower electronic states, 3 runs (109 to 118 atoms): 50 to 384 s each on 16 vCPUs (AMD EPYC).", "a search for a fragment's poses with the learned potential PET-MAD (73 atoms): 307 s on 16 vCPUs (AMD EPYC).", "a search for a step's saddles with the learned potential PET-MAD, 2 runs (73 to 118 atoms): 864 to 4,098 s each on 16 vCPUs (AMD EPYC, Intel Xeon).", "a search for a fragment's poses among spectators with the learned potential PET-MAD (118 atoms): 540 s on 16 vCPUs (Intel Xeon).", "rev-vdW-DF2 search for a saddle and its ends in our DFT code, with the learned potential PET-MAD choosing the steps (118 atoms): 2,308 s on 16 vCPUs (Intel Xeon).", "r²SCAN+rVV10 single point on a slab in our DFT code, with a search for lower electronic states, 2 runs (109 to 118 atoms): 133 to 344 s each on 16 vCPUs (AMD EPYC, Intel Xeon).", "optB88-vdW single point on a slab in our DFT code, with a search for lower electronic states, 2 runs (109 to 118 atoms): 53 to 57 s each on 16 vCPUs (AMD EPYC).", "RPBE single point on a slab in our DFT code, with a search for lower electronic states, 2 runs (109 to 118 atoms): 45 to 107 s each on 16 vCPUs (AMD EPYC, Intel Xeon).", "rev-vdW-DF2 force constants of an adsorbate by finite differences in our DFT code, 2 runs (118 atoms): 607 to 853 s each on 16 vCPUs (AMD EPYC, Intel Xeon)."]}